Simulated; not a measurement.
{"formula": "LaYAg2Sn2", "space_group": "P3m1", "property": "Mössbauer parameters", "of": {"nucleus": "119Sn"}, "method": {"name": "r²SCAN", "program": "dft", "known_error": "In our tests its isomer shifts missed 27 measured ones by 0.12 mm/s on average, and its splittings were typically a quarter off, and too large for tin(II)."}, "notes": ["The parameters are for atoms at rest. Velocities are for the γ ray of 23.87 keV. The splitting has the sign of eQVzz, for the excited level's tabulated quadrupole moment Q of −132 mb (Stone, IAEA, INDC(NDS)-0833, 2021). A site's number counts its element's sites in the structure's order.", "The isomer shift is against CaSnO₃ or SnO₂, from the density at the nucleus by a straight line that is fitted to the measured shifts of 27 sites. How well it ranks similar crystals hasn't been tested.", "Spin–orbit coupling is left out, which can move the gradients at and beside Sn. In our tests it moved some heavy elements' by next to nothing, and Bi's in Bi₂Se₃ by over half."], "values": {"sites": {"Sn1": {"isomer_shift_mm_per_s": 1.7, "quadrupole_splitting_mm_per_s": -0.27, "Vzz_1e21_V_per_m2": 3.3, "asymmetry": 0, "Vzz_axis": "along c (towards a neighbouring Ag)"}, "Sn2": {"isomer_shift_mm_per_s": 1.82, "quadrupole_splitting_mm_per_s": -0.42, "Vzz_1e21_V_per_m2": 5.11, "asymmetry": 0, "Vzz_axis": "along c"}}, "mean_isomer_shift_mm_per_s": 1.76}, "structure": {"cell": {"a": 4.753, "c": 7.761}, "sites": [["La", "1a", 0, 0, 0], ["Y", "1a", 0, 0, 0.4971], ["Ag", "1b", "1/3", "2/3", 0.3199], ["Ag", "1c", "2/3", "1/3", 0.7715], ["Sn", "1b", "1/3", "2/3", 0.7092], ["Sn", "1c", "2/3", "1/3", 0.229]], "relaxed_in": "r²SCAN", "starting_structure": "a calculated one from the Open Quantum Materials Database"}, "ground_state": {"method": "r²SCAN", "program": "dft", "energy_above_hull_meV_per_atom": 1, "magnetic_order": "none"}, "notes_on_the_results": {"notes": ["By Löwdin's projections, Sn1's valence shell holds 1.42 s and 3.43 p electrons, of which the p orbital along the axis of Vzz holds 1.13 electrons, and the two across it 1.15 each on average; Sn2's valence shell holds 1.42 s and 3.34 p electrons, of which the p orbital along the axis of Vzz holds 1.08 electrons, and the two across it 1.13 each on average. These counts move charge from anions to cations, so they compare only between sites with like neighbours, and to about 0.03 electron. In our tests an imbalance of under 0.2 electron followed the gradient poorly. In a few test crystals an s electron was worth about +3.6 mm/s of shift, and a p electron −0.4."]}, "run_times": {"this_property": ["r²SCAN single point with electric field gradients (6 atoms, 3,179 k-points): 21 s on 16 vCPUs (AMD EPYC).", "r²SCAN single point with electric field gradients (6 atoms, 1,536 k-points): 36 s on 4 vCPUs (AMD EPYC).", "r²SCAN single point (6 atoms, 756 k-points): 23 s on 4 vCPUs (AMD EPYC).", "Together these used 9.5 vCPU-minutes."]}}